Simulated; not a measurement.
{"formula": "LaRhSi3", "space_group": "I4mm", "property": "orbital make-up of the electronic states", "method": {"name": "r²SCAN, with Löwdin's projections of the states", "program": "our DFT code", "known_error": "In our tests on 61 crystals, our DFT code and VASP agreed within 0.05 eV on a centre and 1 point on a share nine times in ten, but another choice of orbitals often changes a share by 10 to 60% of itself, and typically moves a centre by 0.1 eV, or by 0.3 for an early metal's d and 0.7 for a metal's p."}, "notes": ["Our DFT code projects the states on free atoms' orbitals, made orthogonal by Löwdin's method, and our own script averages over energy, so counts and shares are approximate.", "A shell's centre is the mean energy of the middle 80% of its filled states, over all its element's atoms, and its marks are the means around their 10% and 90% points. Its count includes its share of the bonds, so a formally empty shell has one too.", "Energies are from the Fermi level, and states are counted down to −12 eV, or −17 for La 5d and Si 3p. A shell may have gaps between its marks, so its centre is a mean and needn't be a level. Weight in a distant band can pull a mark far out, and the centre too.", "Densities of states are of both spins, and are converged to about 5%, except beside narrow peaks and in dips. Those at the Fermi level are averaged over about 0.1 eV, so beside a steep edge they take in its tail.", "The rest of the states lies in shells that aren't named, such as most elements' outer s, or in no orbital, as between the atoms. Most metals' empty p shells aren't projected on, so their neighbours' counts and shares take in part of that weight.", "The d shell of La is wide enough to take in part of the neighbours' states, so its weight in the filled states and at the Fermi level can be too high.", "The f shell of La is empty in the free atom, so its count is mixed in from other states, and its weight in the filled states and at the Fermi level depends much on the projection."], "structure": {"cell": {"a": 4.272, "c": 9.867}, "sites": [["La", "2a", 0, 0, 0], ["Rh", "2a", 0, 0, 0.3456], ["Si", "2a", 0, 0, 0.5884], ["Si", "4b", 0, 0.5, 0.2383]], "relaxed_in": "r²SCAN", "starting_structure": "a calculated one from the Materials Project"}, "values": {"filled_shells": {"La 5d": {"electrons_per_atom": 2.3, "centre_eV": -3.32, "lower_mark_eV": -8.6, "upper_mark_eV": -0.8}, "La 4f": {"electrons_per_atom": 0.2, "centre_eV": -1.97, "lower_mark_eV": -5.9, "upper_mark_eV": -0.2}, "Rh 4d": {"electrons_per_atom": 8.4, "centre_eV": -3.48, "lower_mark_eV": -5.5, "upper_mark_eV": -1.7}, "Si 3p": {"electrons_per_atom": 2.6, "centre_eV": -3.8, "lower_mark_eV": -8.3, "upper_mark_eV": -1.1}}, "states_at_the_fermi_level_per_eV_per_atom": 0.36, "mean_states_per_eV_per_atom_in_ranges_from_the_fermi_level": {"−1.5 to 0 eV": 0.4, "−0.3 to 0 eV": 0.31, "0 to 0.3 eV": 0.34, "0 to 1.5 eV": 0.32}, "shares_at_the_fermi_level_percent": {"Si 3p": 43, "Rh 4d": 17, "La 5d": 17, "La 4f": 6, "the rest": 17}, "states_at_the_fermi_level_per_eV_per_atom_of_its_element": {"La 5d": 0.29, "La 4f": 0.11, "Rh 4d": 0.31, "Si 3p": 0.26}}, "ground_state": {"method": "r²SCAN", "program": "our DFT code", "energy_above_hull_meV_per_atom": 0, "magnetic_order": "none"}, "notes_on_the_results": {"notes": ["Within 1.5 eV of the Fermi level the density of states, per eV and atom and averaged over about 0.1 eV, is highest (0.69) at −1.45 eV. Within 1.5 eV of the Fermi level it is lowest (0.26) at +0.75 eV."]}, "run_times": {"this_property": ["Our DFT code, r²SCAN single point with density of states (5 atoms, 9×9×9 k-mesh, 17×17×17 k-mesh for the density of states): 29 s on 4 vCPUs (AMD EPYC)."]}}